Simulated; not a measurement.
{"formula": "RbGdMgTe3", "space_group": "Cmcm", "property": "Bader charges", "method": {"name": "r²SCAN+rVV10, with Bader's analysis of the density", "program": "our DFT code", "known_error": "In our tests on over 100 crystals, our DFT code's and VASP's mean charges of an element differed by 0.01 e in the median, and by about 0.3 e at most, in perchlorates, where our DFT code's match a calculation with all the electrons."}, "notes": ["Sites are numbered by element in the order of the structure's list, and are given only where an element's atoms differ by 0.05 e or more.", "A Bader charge is not an oxidation state: in a salt it's usually smaller, and in an alloy it also counts how the atoms share the space.", "Our own script averages the atoms' charges, and gives any maximum of the density on a bond between two like atoms of a non-metal or metalloid to those atoms.", "The values leave out spin–orbit coupling.", "The remaining notes are on the crystal's structure and ground state.", "The gap in r²SCAN+rVV10 is typically 20 to 30% too narrow, by our tests.", "With spin–orbit coupling a gap in r²SCAN+rVV10 is usually too narrow, so it needn't be nearer the real one than the gap without.", "r²SCAN+rVV10 can choose the wrong magnetic order, or give one to a crystal that really has none."], "caution": "The crystal's structure or ground state is in some doubt; see the notes after the results.", "structure": {"cell": {"a": 4.521, "b": 15.958, "c": 11.864}, "sites": [["Rb", "4c", 0, 0.2528, 0.25], ["Gd", "4a", 0, 0, 0], ["Mg", "4c", 0, 0.5374, 0.25], ["Te", "4c", 0, 0.9329, 0.25], ["Te", "8f", 0, 0.3706, 0.5542]], "relaxed_in": "r²SCAN+rVV10", "starting_structure": "a calculated one, made by putting other elements into a structure from the Materials Project or the Crystallography Open Database and relaxing it with the learned potential PET-OMat"}, "values": {"mean_charges_e": {"Rb": 0.81, "Gd": 1.77, "Mg": 1.59, "Te": -1.39}, "charges_of_unlike_sites_e": {"Te1": -1.46, "Te2": -1.36}, "mean_basin_volumes_Å3": {"Rb": 29.9, "Gd": 18.9, "Mg": 7.0, "Te": 52.7}}, "ground_state": {"method": "r²SCAN+rVV10", "program": "our DFT code", "energy_above_hull_meV_per_atom": 9, "magnetic_order": "antiferromagnetic"}, "notes_on_the_results": {"notes": ["The remaining notes are on the crystal's structure and ground state.", "The ground state's band edges weren't searched for again with spin–orbit coupling, so its gap with that may be too wide."]}, "run_times": {"this_property": ["Our DFT code, r²SCAN+rVV10 single point with Bader charges (24 atoms, 48 k-points, spin-polarised): 6.2 min on 16 vCPUs (Intel Xeon)."]}}